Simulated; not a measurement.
{"formula": "Li3PuTi2Se6", "space_group": "C2/m", "property": "electric field gradients and quadrupole couplings", "method": {"name": "r²SCAN", "program": "dft", "known_error": "In our tests on 74 crystals, none a known magnet or with a U, 83 quadrupole couplings lay typically 10% from the measured ones, but small ones can be far off, and in four salts with nearly degenerate d orbitals Fe's Mössbauer splittings were mostly 1.6 to 3 times too large."}, "notes": ["The gradients are for atoms at rest. Vzz is the tensor's principal value of largest size. A coupling is the size of eQVzz/h, for the isotope's tabulated quadrupole moment Q (Stone, IAEA, INDC(NDS)-0833, 2021). A site's number counts its element's sites in the structure's order.", "Spin–orbit coupling is left out, which can move the gradients at and beside Pu. In our tests it moved some heavy elements' by next to nothing, and Bi's in Bi₂Se₃ by over half.", "The gradients are those of the magnetic state, whose order, uneven filling of the orbitals or slight distortion can give a site a gradient or an asymmetry that the structure's symmetry forbids. Where it makes a site's atoms differ, the largest is given. An NQR line leaves out the hyperfine field of that order, which would split it.", "The remaining notes are on the crystal's structure and ground state.", "A partly filled 5f shell has several states in r²SCAN, and a calculation can end in one that is up to 0.1 eV per atom above the lowest, with another gap and another ranking of the magnetic orders.", "r²SCAN puts the filled 5f levels of plutonium too high and the empty ones too low, which can close a gap, and then makes its magnetic order unreliable.", "Without a U, r²SCAN can turn an insulating sulfide or selenide with moments into a metal, as r²SCAN did GaV₄S₈ in our tests, though most such metals had no gap in HSE06 either.", "r²SCAN can give a metal moments that are too large, or that the real one lacks, and can choose the wrong order."], "caution": "Some of these results are doubtful; see the notes after them.", "values": {"sites": {"Li1": {"Vzz_1e21_V_per_m2": -0.09, "asymmetry": 0.24, "isotope": "7Li", "quadrupole_coupling_size_MHz": 0.086, "highest_NQR_line_MHz": 0.044}, "Li2": {"Vzz_1e21_V_per_m2": 0.03}, "Pu": {"Vzz_1e21_V_per_m2": null}, "Ti": {"Vzz_1e21_V_per_m2": 5.09, "asymmetry": 0.04, "Vzz_axis": "at 43° to its shortest bond (to Se)", "isotope": "49Ti", "quadrupole_coupling_size_MHz": 30.4, "highest_NQR_line_MHz": 6.52}, "Se1": {"Vzz_1e21_V_per_m2": -6.49, "asymmetry": 0.25}, "Se2": {"Vzz_1e21_V_per_m2": -4.71, "asymmetry": 0.33}}}, "structure": {"cell": {"a": 6.672, "b": 11.669, "c": 6.804, "beta": 109.35}, "sites": [["Li", "2a", 0, 0, 0], ["Li", "4g", 0, 0.336, 0], ["Pu", "2d", 0, 0.5, 0.5], ["Ti", "4h", 0, 0.1647, 0.5], ["Se", "4i", 0.2243, 0, 0.7457], ["Se", "8j", 0.2436, 0.1807, 0.2607]], "relaxed_in": "r²SCAN", "starting_structure": "a calculated one from the Alexandria database"}, "ground_state": {"method": "r²SCAN", "program": "dft", "energy_above_hull_meV_per_atom": 33, "magnetic_order": "ferromagnetic", "kind_of_order_is_decided_in_this_method": false}, "notes_on_the_results": {"notes": ["In 10²¹ V/m², Vzz comes out as +14.7 (asymmetry 0.19) at Pu. That isn't given as a value, since the f shell may be partly filled, and this calculation can't be relied on for which of its orbitals are filled.", "At Li1, Li2, Se1 and Se2, a coarser mesh of k-points may change the gradient by up to a quarter, or by 0.04 × 10²¹ V/m² where it is small.", "At Li2 the asymmetry comes out as 0.28, and 7Li's coupling and highest NQR line as 0.027 and 0.014 MHz. Only Vzz is given as a value, and it shows only that the gradient is near zero, since in a metal so small a one may be mostly the k-mesh's noise.", "The remaining notes are on the crystal's structure and ground state.", "The ground state's moments on plutonium are the spins alone, without the orbital moments that spin–orbit coupling brings. The real moments on plutonium, and their order, may be quite different, or they may vanish.", "The magnetic order is undecided, since the lowest states are too close to rank with confidence.", "Spin–orbit coupling takes the ground state's density of states at the Fermi level from 0.17 to 0.12 per eV per atom."]}, "run_times": {"this_property": ["r²SCAN single point with electric field gradients, 2 runs (12 atoms, spin-polarised): 3.6 min (360 k-points) and 5.3 min (768 k-points) on 16 vCPUs (Intel Xeon)."]}}